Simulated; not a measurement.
{"formula": "YPu2F11", "space_group": "Ibam", "property": "electric field gradients and quadrupole couplings", "method": {"name": "r²SCAN+U (U = 1 eV on Pu)", "program": "dft", "known_error": "In our tests on 74 crystals, none a known magnet or with a U, 83 quadrupole couplings lay typically 10% from the measured ones, but small ones can be far off, and in four salts with nearly degenerate d orbitals Fe's Mössbauer splittings were mostly 1.6 to 3 times too large."}, "notes": ["The gradients are for atoms at rest. Vzz is the tensor's principal value of largest size. A site's number counts its element's sites in the structure's order.", "Spin–orbit coupling is left out, which can move the gradients at and beside Pu. In our tests it moved some heavy elements' by next to nothing, and Bi's in Bi₂Se₃ by over half.", "The gradients are those of the magnetic state, whose order, uneven filling of the orbitals or slight distortion can give a site a gradient or an asymmetry that the structure's symmetry forbids. Where it makes a site's atoms differ, the largest is given.", "The remaining notes are on the crystal's structure and ground state.", "With spin–orbit coupling a gap in r²SCAN+U is usually too narrow, so it needn't be nearer the real one than the gap without.", "r²SCAN+U can choose the wrong magnetic order, or give one to a crystal that really has none."], "caution": "Some of these results are doubtful; see the notes after them.", "values": {"sites": {"Y": {"Vzz_1e21_V_per_m2": 6.14, "asymmetry": 0.22}, "Pu": {"Vzz_1e21_V_per_m2": null}, "F1": {"Vzz_1e21_V_per_m2": 9.28, "asymmetry": 0.58, "Vzz_axis": "towards a neighbouring Pu"}, "F2": {"Vzz_1e21_V_per_m2": 7.44, "asymmetry": 0.06, "Vzz_axis": "towards a neighbouring Pu"}, "F3": {"Vzz_1e21_V_per_m2": 6.9, "asymmetry": 0.4, "Vzz_axis": "along its bonds to Pu and Y"}, "F4": {"Vzz_1e21_V_per_m2": 6.52, "asymmetry": 0.22, "Vzz_axis": "towards a neighbouring Y"}}}, "structure": {"cell": {"a": 8.279, "b": 10.418, "c": 10.767}, "sites": [["Y", "4a", 0, 0, 0.25], ["Pu", "8j", 0.147, 0.318, 0], ["F", "4d", 0.5, 0, 0], ["F", "8j", 0.128, 0.7118, 0], ["F", "16k", 0.0897, 0.1724, 0.1404], ["F", "16k", 0.218, 0.0692, 0.3629]], "relaxed_in": "r²SCAN+U (U = 1 eV on Pu)", "starting_structure": "a calculated one from the Alexandria database"}, "ground_state": {"method": "r²SCAN+U", "program": "dft", "energy_above_hull_meV_per_atom": 48, "magnetic_order": "antiferromagnetic"}, "notes_on_the_results": {"notes": ["In 10²¹ V/m², Vzz comes out as +44.9 (asymmetry 0.95) at Pu. That isn't given as a value, since the f shell may be partly filled, and this calculation can't be relied on for which of its orbitals are filled.", "By Löwdin's projections, F1's p orbital along the axis of Vzz holds 1.76 electrons, and the two across it 1.89 each on average; F2's p orbital along the axis of Vzz holds 1.77 electrons, and the two across it 1.87 each on average; F3's p orbital along the axis of Vzz holds 1.79 electrons, and the two across it 1.89 each on average. These counts move charge from anions to cations, so they compare only between sites with like neighbours, and to about 0.03 electron. In our tests an imbalance of under 0.2 electron followed the gradient poorly.", "Where the asymmetry is near 1, Vzz's sign and axis say little.", "The remaining notes are on the crystal's structure and ground state.", "The ground state's moments on plutonium are the spins alone, without the orbital moments that spin–orbit coupling brings. The real moments on plutonium, and their order, may be quite different, or they may vanish.", "The electrons with a U may settle in several states, and this is the lowest that a search found in this cell."]}, "run_times": {"this_property": ["r²SCAN+U single point with electric field gradients (28 atoms, 96 k-points, spin-polarised): 1.8 min on 16 vCPUs (Intel Xeon).", "r²SCAN+U single point (28 atoms, 96 k-points, spin-polarised): 2.6 min on 16 vCPUs (Intel Xeon).", "Together these used 70 vCPU-minutes."]}}